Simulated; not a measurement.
{"title": "On bare wurtzite ZnO(10-10), Hacnac hands one acnac to one Zn atom, while the rest of it bonds to an O atom", "sort": "barrier of a ligand's transfer to an oxide", "process": "A model of a step in thermal atomic layer etching. Materials and reagents are varied systematically, so this pair needn't be a known or workable etch.", "equation": "O* + Hacnac → O–H* + acnac*", "notation": "A star marks what is bound to the surface. Each gas is the one written molecule, though some would condense or form dimers, as those of Al and Ga do strongly. acnac is 4-iminopent-2-en-2-olate.", "surface": "bare wurtzite ZnO(10-10). The reacting atom is one of the top Zn atoms, chosen for its low coordination. It starts with 3 O as neighbours. Only paths that hand the ligand to that atom were searched.", "series": [{"series": "On oxides, Hacnac hands one acnac to a metal atom, while the rest of it bonds to an O atom", "what_changes": "the surface", "here": "bare wurtzite ZnO(10-10)"}, {"series": "On bare wurtzite ZnO(10-10), HL hands one L to one Zn atom, while the rest of it bonds to an O atom", "what_changes": "the ligand L", "here": "acnac"}], "method": {"slab": "The slab was cut from the bulk crystal, with 4 bilayers, of which the lowest 2 are held. Its back is bare and relaxed. For this record DFT relaxed all but the 64 held atoms of the slab's 128 (Zn₆₄O₆₄), in a periodic cell of 12.23 by 12.23 Å at 116° (1.34 nm²) that is 27.5 Å high.", "dft": "Plane-wave PAW DFT, with a cutoff of 540 eV (around which the plane waves fade out), the Γ point alone, Gaussian smearing of 0.02 eV and a dipole correction. Each gas is one molecule in a box, at the same cutoff. Structures were converged on r²SCAN+rVV10's own forces, to 0.03 eV/Å unless a doubt says otherwise, by our optimiser, in which a learned potential only chooses the next point. Each energy is then a single point with a search for lower electronic states, magnetic ones included. The values in HSE06-D3(BJ), rev-vdW-DF2, RPBE and ωB97M-V are such single points on r²SCAN+rVV10's structures, and not those methods' own minima or saddles. RPBE has no dispersion term, so can put a state that dispersion binds, as it does a large adsorbed molecule, far too high.", "search": "Paths were searched with the potential PET-MAD (PET-MAD-S 1.6, learned from r²SCAN without spin), with D3(BJ) added. From 16 choices of reacting atoms it relaxed 201 poses with the bonds half made, tried to climb from 32 of them to saddles, and drove the bonds from 20 other starts, and found 41 paths, repeats included. The choices were of these sorts: H goes to a bridging O of the same Zn atom; H goes to a bridging O that isn't bonded to that Zn atom. 7 of the lowest paths were then tried in DFT. The record gives one that runs downhill from the gas if there is one, and otherwise the lowest, preferring those without side reactions. Each saddle has a negative curvature in DFT, and was followed down on both sides. A lower path, or another reaction altogether, may exist. Any barrier between the gas and the path's start wasn't searched for in DFT.", "zero_point_terms": "They are harmonic, from the vibrations of 12 atoms at and around the reacting bonds, with all the others held. None is given for a value whose free molecule isn't wholly among those atoms.", "warnings": "The optimiser's points go through the program's interface for dynamics, which can warn of a trajectory's energy whenever the search jumps to an unrelated structure. A real change of electronic state at a given structure shows against its single point, and is then listed as a doubt."}, "known_errors": ["This sort of step hasn't been checked against measurements on surfaces.", "A search with twice the effort and another seed led DFT to a highest saddle or a product over 0.1 eV lower in 8 of 28 repeated cases (by up to 1.19 eV), and to another sort of outcome in 3. On bare oxides alone, it found a lower one in 4 of 7. A finer k-mesh changed 14 cases' energies by 0.003 eV on average (0.4% of their mean size), and by at most 0.01.", "Molecules and crystals passed our check of the changes between like cases, against measured or tabulated enthalpies, which include the vibrations that these energies lack. r²SCAN+rVV10's mean errors, with their shares of the enthalpies' mean size, were 0.17 eV (5%) for 19 sublimations of halides, 0.10 eV (9%) for 13 gaseous dimers and adducts, 0.31 eV (33%) for 9 gas reactions that each exchange two to four F for Cl (half of it from InF₃ alone) and 0.33 eV (35%) for 4 reactions that form gaseous acetylacetonates. In the first two groups its values mostly lie above the enthalpies. On r²SCAN+rVV10's structures the four shares were 4, 8, 50 and 52% in HSE06-D3(BJ); 11, 10, 39 and 46% in rev-vdW-DF2; 43, 42, 41 and 53% in RPBE; 4, 5, 35 and 24% in ωB97M-V.", "Energies are electronic ones, extrapolated to no smearing, with no zero-point, thermal or entropy terms and no spin–orbit coupling. They hold for this slab and coverage, and the slab's size wasn't varied for this case."], "reacting_bonds": {"site_and_mechanism": "H goes to a bridging O of the same Zn atom", "bonds_to_form": ["O130–Zn115", "H129–O123"], "bonds_to_break": ["H129–N136"], "bonds_free_to_break_or_stay": ["O123–Zn115"]}, "outcome": "One saddle was found on the path.", "values": [{"quantity": "barrier", "definition": "The energy of the saddle less that of the adsorbed complex. The path itself starts 0.06 eV above the latter, and no barrier between those two was calculated.", "eV": {"r²SCAN+rVV10": 0.22, "HSE06-D3(BJ)": 0.19, "rev-vdW-DF2": 0.23, "RPBE": 0.35, "ωB97M-V": 0.23}, "agreement": "The slab's 4 methods with dispersion span 0.04 eV, or 18% of r²SCAN+rVV10's value.", "zero_point_term_to_add_eV": {"r²SCAN+rVV10": -0.14}}, {"quantity": "saddle's energy from the gas", "definition": "The energy of the saddle less that of the reactants apart. It's negative where the saddle lies below the gas's level.", "eV": {"r²SCAN+rVV10": -1.65, "HSE06-D3(BJ)": -1.56, "rev-vdW-DF2": -1.33, "RPBE": -0.09, "ωB97M-V": -1.59}, "agreement": "The slab's 4 methods with dispersion agree on the sign, and span 0.32 eV, or 19% of r²SCAN+rVV10's value. RPBE, without dispersion, has the same sign as r²SCAN+rVV10."}, {"quantity": "reverse barrier", "definition": "The energy of the saddle less that of the path's end.", "eV": {"r²SCAN+rVV10": 0.03, "HSE06-D3(BJ)": 0.09, "rev-vdW-DF2": 0.02, "RPBE": 0.07, "ωB97M-V": 0.13}, "agreement": "The slab's 4 methods with dispersion span 0.11 eV.", "zero_point_term_to_add_eV": {"r²SCAN+rVV10": -0.09}}, {"quantity": "adsorption energy", "definition": "The energy of the adsorbed complex less that of the reactants apart. It's negative where the gas binds, before it reacts. Only places near the reacting sites were searched.", "eV": {"r²SCAN+rVV10": -1.87, "HSE06-D3(BJ)": -1.75, "rev-vdW-DF2": -1.56, "RPBE": -0.44, "ωB97M-V": -1.82}, "agreement": "The slab's 4 methods with dispersion agree on the sign, and span 0.31 eV, or 17% of r²SCAN+rVV10's value. RPBE, without dispersion, has the same sign as r²SCAN+rVV10."}, {"quantity": "reaction energy", "definition": "The energy of the path's end less that of the reactants apart. It's negative where the step releases energy. The product is the minimum in which this path ends, and may not be the lowest.", "eV": {"r²SCAN+rVV10": -1.68, "HSE06-D3(BJ)": -1.65, "rev-vdW-DF2": -1.35, "RPBE": -0.16, "ωB97M-V": -1.72}, "agreement": "The slab's 4 methods with dispersion agree on the sign, and span 0.37 eV, or 22% of r²SCAN+rVV10's value. RPBE, without dispersion, has the same sign as r²SCAN+rVV10."}, {"quantity": "reaction energy once the surface has settled", "definition": "The same equation's energy, with the surface after in the lowest form that a separate search found for the ligand on that atom. It was relaxed by DFT, at a cutoff of 570 eV throughout, and no path to it was calculated. This record's doubts don't cover that form. The surface's own O may have changed sites or bonds in it.", "eV": {"r²SCAN+rVV10": -2.2, "rev-vdW-DF2": -1.87, "RPBE": -0.91, "HSE06-D3(BJ)": -2.12, "ωB97M-V": -2.23}, "agreement": "The slab's 4 methods with dispersion agree on the sign, and span 0.36 eV, or 16% of r²SCAN+rVV10's value. RPBE, without dispersion, has the same sign as r²SCAN+rVV10."}], "rate_constants": {"about": "log₁₀ of rates in s⁻¹ over one saddle at one site, by harmonic transition-state theory. Each takes its method's energies, and r²SCAN+rVV10's quantum vibrations of the atoms that the zero-point terms cover, with those under 50 cm⁻¹ raised to that. The spread is that of the methods with dispersion. It isn't the whole error, since tunnelling, other paths, anharmonic motion and the other atoms' entropy are left out. None is given where a barrier is too low for the theory, or from a molecule that the method binds by under 3kT. They haven't been checked against measurements, and aren't rates of growth or etching.", "tables": [{"of": "From the adsorbed complex over the saddle. The molecule can desorb instead, so this doesn't rank gases by how readily they react.", "rates": [{"celsius": 150, "log10_per_second": {"r²SCAN+rVV10": 11.8, "HSE06-D3(BJ)": null, "rev-vdW-DF2": 11.6, "RPBE": 10.2, "ωB97M-V": 11.7}}, {"celsius": 250, "log10_per_second": {"r²SCAN+rVV10": 12.0, "HSE06-D3(BJ)": null, "rev-vdW-DF2": 11.9, "RPBE": 10.7, "ωB97M-V": 11.9}}, {"celsius": 350, "log10_per_second": {"r²SCAN+rVV10": 12.1, "HSE06-D3(BJ)": null, "rev-vdW-DF2": 12.1, "RPBE": 11.1, "ωB97M-V": 12.1}}]}]}, "states": {"about": "All of these are r²SCAN+rVV10's, unless a key names another method. An atom's number is its place in the cell, and a bonded neighbour is any atom within about 1.3 times the sum of the covalent radii, which at a saddle can be a mere contact. Energies count from the surface before the step, with any arriving gas far away. An imaginary wavenumber is from DFT's curvature along a direction that the optimiser's model gave, so its size is a lower limit. Stiff vibrations are the harmonic ones above 1300 cm⁻¹, of the atoms around the reacting bonds alone. A slab's gap and edges are those of the whole thin slab at its k-points, surface states and underside included, so they aren't the material's own. Where a molecule has no bound empty level, its LUMO is a state of its box. The dipole is the whole cell's, and is positive where its positive end is on top.", "in_order": [{"state": "the surface before the step", "is": "a minimum", "lengths_Å": {"O123–Zn115": 1.84}, "bonded_neighbours_Å": {"Zn115": "O123 1.84, O107 1.91, O110 1.91", "O123": "Zn115 1.84, Zn99 1.91, Zn102 1.91"}, "bader_charges_e": {"Zn115": 1.25, "O123": -1.24}, "gap_eV": {"r²SCAN+rVV10": 1.26, "HSE06-D3(BJ)": 2.55}, "band_edges_from_the_vacuum_eV": {"r²SCAN+rVV10": {"highest_filled": -5.9, "lowest_empty": -4.64}, "HSE06-D3(BJ)": {"highest_filled": -6.71, "lowest_empty": -4.16}}, "dipole_e_Å": -0.02}, {"state": "the arriving gas", "is": "a molecule of C₅H₉NO", "lengths_Å": {"H129–N136": 1.02}, "stiff_vibrations_per_cm": [1363, 1412, 1581, 1624, 3352, 3684], "bonded_neighbours_Å": {"H129": "N136 1.02", "O130": "C131 1.24", "N136": "H144 1.00, H129 1.02, C134 1.34"}, "bader_charges_e": {"H129": 0.51, "O130": -1.21, "N136": -1.27}, "homo_lumo_gap_eV": {"r²SCAN+rVV10": 3.9, "HSE06-D3(BJ)": 4.72}}, {"state": "the adsorbed complex", "is": "a minimum off the path, the lowest that was found with the gas whole, which may lie at another site", "energy_eV": -1.87, "lengths_Å": {"H129–N136": 1.02, "O130–Zn118": 2.05, "N136–Zn115": 2.22}, "stiff_vibrations_per_cm": [1323, 1377, 1525, 1572, 3383, 3526], "bonded_neighbours_Å": {"Zn115": "O123 1.87, O110 1.94, O107 1.96, N136 2.22", "Zn118": "O126 1.89, O109 1.95, O110 1.97, O130 2.05", "H129": "N136 1.02", "O130": "C131 1.26, Zn118 2.05", "N136": "H129 1.02, H144 1.02, C134 1.37, Zn115 2.22"}, "bader_charges_e": {"Zn115": 1.26, "Zn118": 1.31, "H129": 0.45, "O130": -1.24, "N136": -1.25, "sum over the atoms from the gas": 0.11}, "gap_eV": {"r²SCAN+rVV10": 1.28, "HSE06-D3(BJ)": 2.57}, "dipole_e_Å": 0.8, "other_bonds_since_the_reactants": "Zn115–N136 and Zn118–O130 formed"}, {"state": "the path's start", "is": "a minimum", "energy_eV": -1.81, "lengths_Å": {"O130–Zn115": 2.04, "H129–O123": 1.92, "H129–N136": 1.03, "O123–Zn115": 1.91}, "other_bonds_since_the_reactants": "Zn116–C133 formed"}, {"state": "the saddle", "is": "a saddle", "energy_eV": -1.65, "lengths_Å": {"O130–Zn115": 1.97, "H129–O123": 1.19, "H129–N136": 1.3, "O123–Zn115": 1.96}, "angles_deg": {"O123–Zn115–O130": 103, "N136–H129–O123": 165, "Zn115–O123–H129": 96}, "imaginary_wavenumber_per_cm": 645, "stiff_vibrations_per_cm": [1346, 1410, 1503, 1568, 1628, 3499], "bonded_neighbours_Å": {"Zn115": "O110 1.93, O107 1.95, O123 1.96, O130 1.97", "O123": "H129 1.19, Zn102 1.96, Zn115 1.96, Zn99 1.97", "H129": "O123 1.19, N136 1.30", "O130": "C131 1.26, Zn115 1.97", "N136": "H144 1.01, H129 1.30, C134 1.30"}, "bader_charges_e": {"Zn115": 1.33, "O123": -1.28, "H129": 0.59, "O130": -1.24, "N136": -1.26, "sum over the atoms from the gas": 0.08}, "gap_eV": {"r²SCAN+rVV10": 1.28, "HSE06-D3(BJ)": 2.58}, "dipole_e_Å": 0.54, "other_bonds_since_the_reactants": "Zn116–C133 formed"}, {"state": "the path's end", "is": "a minimum", "energy_eV": -1.68, "lengths_Å": {"O130–Zn115": 1.95, "H129–O123": 1.04, "H129–N136": 1.57, "O123–Zn115": 1.99}, "stiff_vibrations_per_cm": [1407, 1508, 1593, 2372, 3462], "bonded_neighbours_Å": {"Zn115": "O110 1.93, O107 1.94, O130 1.95, O123 1.99", "O123": "H129 1.04, Zn102 1.98, Zn115 1.99, Zn99 2.00", "H129": "O123 1.04", "O130": "C131 1.26, Zn115 1.95", "N136": "H144 1.02, C134 1.29"}, "bader_charges_e": {"Zn115": 1.33, "O123": -1.3, "H129": 0.62, "O130": -1.24, "N136": -1.24, "sum over the atoms from the gas": 0.07}, "gap_eV": {"r²SCAN+rVV10": 1.29, "HSE06-D3(BJ)": 2.58}, "dipole_e_Å": 0.42, "other_bonds_since_the_reactants": "Zn116–C133 formed"}]}, "structures": {"about": "Positions in Å of the reacting groups and the atoms that hold them, with the vacuum along +z. The minima and saddles are r²SCAN+rVV10's. The slab is periodic in its plane, so two bonded atoms may be printed a cell apart.", "the path's start": "Zn99 -1.08 8.24 14.42; Zn102 -2.74 5.53 14.52; O107 -3.76 9.92 14.35; O110 -5.46 7.20 14.38; Zn115 -4.01 8.18 15.23; Zn116 -2.33 10.87 15.27; O123 -2.38 7.20 15.37; H129 -2.17 8.02 17.10; O130 -4.31 8.82 17.14; C131 -4.13 10.01 17.49; C132 -5.29 10.83 17.95; C133 -2.83 10.63 17.50; C134 -1.65 9.89 17.78; C135 -0.45 10.65 18.25; N136 -1.55 8.58 17.69; H137 -6.21 10.29 17.79; H138 -5.16 11.08 19.01; H139 -5.30 11.77 17.38; H140 -2.80 11.66 17.83; H141 0.36 9.97 18.54; H142 -0.09 11.28 17.44; H143 -0.70 11.28 19.10; H144 -0.63 8.19 17.83", "the saddle": "Zn99 -1.05 8.28 14.37; Zn102 -2.75 5.51 14.51; O107 -3.75 9.92 14.33; O110 -5.49 7.18 14.36; Zn115 -4.11 8.22 15.22; Zn116 -2.33 10.83 15.37; O123 -2.42 7.25 15.34; H129 -2.16 7.59 16.45; O130 -4.48 8.75 17.08; C131 -4.13 9.89 17.48; C132 -5.19 10.82 18.01; C133 -2.77 10.35 17.48; C134 -1.67 9.45 17.76; C135 -0.48 10.10 18.42; N136 -1.66 8.18 17.51; H137 -6.17 10.38 17.86; H138 -5.01 11.02 19.07; H139 -5.13 11.77 17.47; H140 -2.65 11.32 17.95; H141 0.32 9.38 18.59; H142 -0.11 10.89 17.77; H143 -0.77 10.55 19.37; H144 -0.80 7.74 17.82", "the path's end": "Zn99 -1.03 8.30 14.36; Zn102 -2.76 5.47 14.48; O107 -3.74 9.92 14.34; O110 -5.49 7.18 14.37; Zn115 -4.15 8.26 15.24; Zn116 -2.34 10.84 15.42; O123 -2.43 7.24 15.30; H129 -2.21 7.46 16.30; O130 -4.49 8.77 17.09; C131 -4.14 9.91 17.50; C132 -5.19 10.83 18.04; C133 -2.78 10.37 17.49; C134 -1.66 9.47 17.80; C135 -0.48 10.16 18.42; N136 -1.67 8.20 17.58; H137 -6.17 10.39 17.88; H138 -5.02 11.02 19.10; H139 -5.13 11.79 17.51; H140 -2.66 11.34 17.97; H141 0.33 9.45 18.61; H142 -0.11 10.93 17.74; H143 -0.76 10.64 19.36; H144 -0.81 7.78 17.92"}, "run_times": ["search for a molecule's low forms with the learned potential OrbMol-v2 (16 atoms): 68 s on 8 vCPUs (Intel Xeon).", "search for the step's paths with the learned potential PET-MAD and D3(BJ) (144 atoms): 5,590 s on 16 vCPUs (AMD EPYC).", "r²SCAN+rVV10 relaxation, with the learned potential PET-MAD choosing the steps, 9 runs (128 to 144 atoms): 30 to 147 s each on 16 vCPUs (AMD EPYC, Intel Xeon).", "r²SCAN+rVV10 single point, with a search for lower electronic states, 12 runs (128 to 144 atoms): 71 to 310 s each on 16 vCPUs (AMD EPYC, Intel Xeon).", "r²SCAN+rVV10 relaxation of a molecule in the DFT code, with the learned potential PET-MAD choosing the steps (16 atoms): 58 s on 8 vCPUs (AMD EPYC).", "r²SCAN+rVV10 single point of a molecule in the DFT code, with a search for lower electronic states, 2 runs (16 atoms): 53 to 67 s each on 8 vCPUs (AMD EPYC).", "r²SCAN+rVV10 search for saddles and their ends in the DFT code, with the learned potential PET-MAD choosing the steps (144 atoms): 1,493 s on 16 vCPUs (AMD EPYC).", "rev-vdW-DF2 single point of a molecule in the DFT code, with a search for lower electronic states, 2 runs (16 atoms): 33 to 46 s each on 8 vCPUs (AMD EPYC).", "RPBE single point of a molecule in the DFT code, with a search for lower electronic states, 2 runs (16 atoms): 18 to 22 s each on 8 vCPUs (AMD EPYC, Intel Xeon).", "HSE06-D3(BJ) single point of a molecule in the DFT code, with a search for lower electronic states (16 atoms): 154 s on 8 vCPUs (Intel Xeon).", "ωB97M-V single point of a molecule in the DFT code, with a search for lower electronic states (16 atoms): 369 s on 8 vCPUs (Intel Xeon).", "rev-vdW-DF2 single point, with a search for lower electronic states, 3 runs (128 to 144 atoms): 40 to 100 s each on 16 vCPUs (AMD EPYC).", "RPBE single point, with a search for lower electronic states, 3 runs (128 to 144 atoms): 31 to 93 s each on 16 vCPUs (AMD EPYC).", "HSE06-D3(BJ) single point, with a search for lower electronic states (128 atoms): 14 s on one H100.", "ωB97M-V single point, with a search for lower electronic states, 2 runs (128 atoms): 30 s each on one H100.", "rev-vdW-DF2 single points on 3 structures in the DFT code, with a search for lower electronic states (144 atoms): 309 s on 16 vCPUs (AMD EPYC).", "RPBE single points on 3 structures in the DFT code, with a search for lower electronic states (144 atoms): 150 s on 16 vCPUs (AMD EPYC).", "HSE06-D3(BJ) single points on 3 structures in the DFT code, with a search for lower electronic states (144 atoms): 49 s on one H200.", "ωB97M-V single points on 3 structures in the DFT code, with a search for lower electronic states (144 atoms): 114 s on one H200.", "r²SCAN+rVV10 force constants by finite differences in the DFT code, 4 runs (128 to 144 atoms): 401 to 975 s each on 16 vCPUs (AMD EPYC).", "r²SCAN+rVV10 force constants by finite differences in the DFT code (16 atoms): 285 s on 8 vCPUs (AMD EPYC).", "search for low forms with the learned potential PET-MAD and D3(BJ), 3 runs (129 to 144 atoms): 1,564 to 4,534 s each on 16 vCPUs (AMD EPYC).", "search for low forms with the learned potential PET-MAD and D3(BJ), 2 runs (128 to 129 atoms): 1,570 to 2,413 s each on 32 vCPUs (AMD EPYC).", "HSE06-D3(BJ) single point, with a search for lower electronic states, 2 runs (128 to 144 atoms): 13 to 21 s each on one H200.", "ωB97M-V single point, with a search for lower electronic states (144 atoms): 35 s on one H200.", "r²SCAN+rVV10 relaxation of a molecule in the DFT code, with the learned potential OrbMol-v2 choosing the steps (16 atoms): 30 s on 16 vCPUs (AMD EPYC).", "HSE06-D3(BJ) single point of a molecule in the DFT code, with a search for lower electronic states (16 atoms): 19 s on one H200.", "ωB97M-V single point of a molecule in the DFT code, with a search for lower electronic states (16 atoms): 20 s on one H200."]}